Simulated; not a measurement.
{"formula": "VMoO5", "space_group": "P4/n", "property": "the band gap in LAK, TASK, mTASK or HLE17, semilocal stand-ins for a hybrid", "method": {"name": "a meta-GGA made for gaps, starting from the crystal as relaxed in r²SCAN+U+rVV10 (U = 1 eV on V and 2.7 eV on Mo)", "program": "VASP 6.6.1", "settings": {"functional": "LAK"}, "run_in": "LAK", "in_general": "Each meta-GGA is self-consistent on the ground state's structure and magnetic order, without spin–orbit coupling. Against measured gaps, our mean signed errors for s–p semiconductors and for insulators over 4.5 eV were: TASK +0.1 and −0.5 eV, mTASK +0.4 and +0.5, LAK −0.2 and −2.4, HLE17 −0.3 and −1.7, and r²SCAN −0.6 and −2.5. All were low for oxides with empty d shells, and TASK averaged −0.7 in oxides and fluorides. VASP gives the levels, and our own scripts find the band edges. Any check in GPAW calls Libxc through a wrapper of our own for LAK and HLE17, and makes some of its PAW files afresh."}, "values": {"band_gap_in_LAK_in_eV": 1.49, "excess_of_the_least_direct_gap_over_the_band_gap_in_LAK_in_eV": 0}, "structure": {"origin_choice": 2, "cell": {"a": 6.552, "c": 4.127}, "sites": [["V", "2c", 0.25, 0.25, 0.3434], ["Mo", "2a", 0.25, 0.75, 0], ["O", "2c", 0.25, 0.25, 0.7325], ["O", "8g", 0.0367, 0.6911, 0.7563]], "relaxed_in": "r²SCAN+U+rVV10 (U = 1 eV on V and 2.7 eV on Mo)", "starting_structure": "a measured one from the Crystallography Open Database"}, "notes_on_the_results": {"notes": ["Band gap in LAK, by VASP, on the structure and in the magnetic order that r²SCAN+U+rVV10 gave: 1.49 eV, direct, at M. It has no U, but was started by a run in r²SCAN with one, in the ground state's filling of the d orbitals, and kept that filling.", "Band gap in r²SCAN+U+rVV10 itself, by our DFT code in the ground state: 1.81 eV, direct, at M.", "Moments within atomic spheres in LAK: V 0.66 μB (r²SCAN+U+rVV10 has 0.67)."]}, "run_times": {"this_calculation": ["VASP, LAK ground state and band-edge search, including its r²SCAN+U start (14 atoms, 48 k-points, spin-polarised): 12 min on 16 vCPUs (AMD EPYC)."]}}